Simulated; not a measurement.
{"formula": "Na2MgSi5O12", "space_group": "P2/c", "property": "point defect", "of": {"defect": "P on Si's site", "site": ["Si", "4g", 0.1989, 0.3351, 0.4628]}, "method": {"name": "r²SCAN supercell at one k-point, searched from several starting structures in PBEsol, corrected for its size, and set against HSE06's band edges", "program": "VASP 6.6.1, with our DFT code for the band edges and the permittivity, and pydefect 0.10.1 for the correction"}, "notes": ["The remaining notes are on the crystal's structure and ground state.", "The gap in r²SCAN is typically 20 to 30% too narrow, by our tests."], "caution": "Some of these results are doubtful; see the notes after them.", "values": {"host_band_gap_eV": 7.0, "stable_charges": [1, -1], "transition_levels": [{"charges": "+1/-1", "above_valence_band_eV": 5.64, "below_conduction_band_eV": 1.36}], "formation_energy_with_fermi_level_at_valence_band_top_eV": {"+1": -2.72, "0": 3.43, "-1": 8.56}, "formation_energy_with_fermi_level_in_mid_gap_eV": 0.78, "growth_for_these_energies": {"favours_the_defect": "most", "chemical_potentials_from_elements_at_0_K_eV": {"P": -0.05, "Si": -1.55}, "in_equilibrium_with": ["the phases into which the crystal would decompose, in its place", "solid SiO₂ from the Materials Project", "solid Na₂Si₂O₅ from the Materials Project", "solid Na₂Mg₂Si₆O₁₅", "solid NaP₇ from the Materials Project", "solid NaMgPO₄ from the Materials Project"]}}, "structure": {"cell": {"a": 5.272, "b": 8.629, "c": 9.236, "beta": 104.62}, "sites": [["Na", "2e", 0, 0.052, 0.25], ["Na", "2f", 0.5, 0.4571, 0.25], ["Mg", "2e", 0, 0.6553, 0.25], ["Si", "2f", 0.5, 0.8469, 0.25], ["Si", "4g", 0.1989, 0.3351, 0.4628], ["Si", "4g", 0.3182, 0.1515, 0.0448], ["O", "4g", 0.0854, 0.2472, 0.0924], ["O", "4g", 0.1929, 0.4942, 0.9018], ["O", "4g", 0.2606, 0.1558, 0.8621], ["O", "4g", 0.3004, 0.307, 0.6439], ["O", "4g", 0.3168, 0.0151, 0.6243], ["O", "4g", 0.3994, 0.2336, 0.3872]], "relaxed_in": "r²SCAN", "starting_structure": "a measured one from the Crystallography Open Database"}, "ground_state": {"method": "r²SCAN", "program": "our DFT code", "energy_above_hull_meV_per_atom": 13, "magnetic_order": "none"}, "notes_on_the_results": {"notes": ["Charges from +1 to −1 were calculated, in a supercell of 120 atoms whose images lie 10.1 Å apart. There, at one mean-value k-point, away from Γ, VASP relaxed 14 defect structures with PBEsol, and then, with r²SCAN, the best at each charge that the defect held. A relaxation stops, often at its first step in the second functional, once it is predicted to gain under 4 meV more in the first or 8 meV in the second, and that gain is counted. One that runs out of steps may have up to 50 meV left. The size correction (after Kumagai and Oba) uses a static permittivity of 6.5 to 7.7 by axis. Of three sites it is on the one that is lowest at a charge of +1, by 0.40 and 1.67 eV in PBEsol. Its other charges were started only there, and on another site its levels may differ.", "Aligned by the mean electrostatic potential, HSE06's valence-band top lies 0.86 eV below r²SCAN's, and its conduction-band bottom 0.22 eV above r²SCAN's, whose gap is 5.92 eV with the supercell's settings. Unless it is said below, a deep level stays put while those edges move, so its depth changes by that edge's shift.", "The level (+1/−1) takes more than one electron at once (negative U), and there the charge 0 lies 0.51 eV higher.", "At a charge of +1, it has 4 O at 1.49 to 1.57 Å, where Si had 4 O at 1.57 to 1.66 Å. At a charge of −1, it has 3 O at 1.57 to 1.74 Å, where Si had 4 O at 1.57 to 1.66 Å (of which 1 O is now 2.05 Å away), and lies 0.4 Å off the site, and one O atom has moved 1.1 Å off its site.", "These energies put the crystal 13 meV per atom above its competing phases of other formulas, which is within the functional's error, so it is taken as level with them, which narrows the chemical potentials' range or fixes them.", "O₂ is taken as no richer than at 1000 K and 1 bar, and all else is at 0 K. With the Fermi level less than 2.72 eV above the valence-band top its energy is below zero, so it would form until it had pushed the Fermi level back.", "Only the nearest neighbours are listed, so longer bonds may be left out. HSE06 often makes so wide a gap too narrow, by a few tenths of an eV or, in the widest, by over 2 eV, so levels may lie further from one edge or both than is given, and one just inside the true gap may be missed. The edges' error also passes into the formation energies of charged states, and of those with a shallow or localised carrier."], "on_the_method": {"known_error": "Twenty donors' levels were 0.15 eV from measured ones on average, but the seven deeper than 0.1 eV were 0.4 off and the worst 1.4; formation energies were 0.5 eV off for Schottky and Frenkel pairs, nearly all in halides, and a like calculation of neutral oxygen vacancies was 0.8 eV off."}}, "run_times": {"this_property": ["Our DFT code, r²SCAN single point (40 atoms, 24 k-points): 16 s on 4 vCPUs (AMD EPYC).", "Our DFT code, HSE06 single point with band energies (40 atoms, 16 k-points, bands at 1 k-point): 2.4 min on 16 vCPUs (Intel Xeon).", "Our DFT code, r²SCAN single point with band energies (40 atoms, 54 k-points, bands at 4 k-points): 10 s on 16 vCPUs (Intel Xeon).", "Our DFT code, r²SCAN DFPT Γ-point phonons, permittivity and Born charges with their ground state (40 atoms, 24 k-points, further k-points of its own for the field's response): 1.7 min on 16 vCPUs (AMD EPYC).", "pydefect, finite-size charge corrections, 13 runs: 3 to 4 s each on 4 vCPUs (AMD EPYC), summing to 41 s.", "Its runs, timed or not, include those on the perfect crystal, and any on an element, but not those behind its hull of competing phases."]}}